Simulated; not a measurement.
{"formula": "Si2ON2", "space_group": "Cmc2_1", "property": "point defect", "of": {"defect": "Mg on Si's site"}, "method": {"name": "r²SCAN supercell at one k-point, searched from several starting structures in PBEsol, corrected for its size, and set against HSE06's band edges, with the energies of the states that are stable or nearly so from a larger supercell of 160 atoms", "program": "VASP 6.6.1, with our DFT code for the band edges and the permittivity, and pydefect 0.10.1 for the correction", "known_error": "This sort of defect wasn't checked systematically, but donors' levels deeper than 0.1 eV were 0.4 eV from measured ones on average, and anion vacancies' 0.6 eV, and localised holes were up to 0.8 eV too deep; formation energies were 0.5 eV off for Schottky and Frenkel pairs, nearly all in halides, and a like calculation of neutral oxygen vacancies was 0.8 eV off; those tests had no larger supercell."}, "notes": ["Charges from +4 to −2 were calculated, in a supercell of 80 atoms whose images lie 10.5 Å apart. There, at one mean-value k-point, away from Γ, VASP relaxed 58 defect structures with PBEsol, and then, with r²SCAN, the best at each charge that the defect held. A relaxation stops, often at its first step in the second functional, once it is predicted to gain under 4 meV more in the first or 8 meV in the second, and that gain is counted. One that runs out of steps may have up to 50 meV left. The size correction (after Kumagai and Oba) uses a static permittivity of 5.3 to 6.4 by axis.", "The remaining notes are on the crystal's structure and ground state.", "The gap in r²SCAN is typically 20 to 30% too narrow, by our tests."], "caution": "Some of these results are doubtful; see the notes after them.", "values": {"host_band_gap_eV": 6.61, "stable_charges": null, "transition_levels": [{"charges": "+4/+2", "above_valence_band_eV": 0.28, "below_conduction_band_eV": 6.33}, {"charges": "+2/+1", "above_valence_band_eV": null, "below_conduction_band_eV": null}, {"charges": "+1/0", "above_valence_band_eV": null, "below_conduction_band_eV": null}, {"charges": "0/-1", "above_valence_band_eV": null, "below_conduction_band_eV": null}, {"charges": "-1/-2", "above_valence_band_eV": 2.52, "below_conduction_band_eV": 4.09, "kind": "hole localised at the defect"}], "formation_energy_with_fermi_level_at_valence_band_top_eV": {"+4": 5.14, "+2": 5.7, "+1": null, "0": 6.41, "-1": 7.24, "-2": 9.76}, "formation_energy_with_fermi_level_in_mid_gap_eV": 3.15, "growth_for_these_energies": {"favours_the_defect": "most", "chemical_potentials_from_elements_at_0_K_eV": {"Mg": -2.26, "Si": -1.62}, "in_equilibrium_with": ["N₂ gas at 1000 K and 1 bar", "solid Si₃N₄ from the Materials Project", "solid Mg₂SiO₄ from the Materials Project"]}, "unpaired_electrons": {"+4": 0, "+2": 0, "0": 2, "-1": 1, "-2": 0}, "capture_of_a_carrier": {"charge_before": -1, "captures": "electron", "zero_phonon_line_eV": 4.09, "relaxation_energy_eV": 1.03, "mean_phonon_energy_meV": 96, "huang_rhys_factor": 10.8, "classical_barrier_to_nonradiative_capture_eV": 2.26, "emission_peak_if_radiative_eV": 3.06, "emission_width_at_300_K_eV": 0.76}}, "structure": {"cell": {"a": 8.885, "b": 5.501, "c": 4.856}, "sites": [["Si", "8b", 0.1768, 0.1506, 0], ["O", "4a", 0, 0.2108, 0.0513], ["N", "8b", 0.2183, 0.1241, 0.6552]], "relaxed_in": "r²SCAN", "starting_structure": "a measured one from the Crystallography Open Database"}, "ground_state": {"method": "r²SCAN", "program": "our DFT code", "energy_above_hull_meV_per_atom": 0, "magnetic_order": "none"}, "notes_on_the_results": {"notes": ["Aligned by the mean electrostatic potential, HSE06's valence-band top lies 0.71 eV below r²SCAN's, and its conduction-band bottom 0.27 eV above r²SCAN's, whose gap is 5.63 eV with the supercell's settings. Unless it is said below, a deep level stays put while those edges move, so its depth changes by that edge's shift.", "With r²SCAN, VASP also relaxed the states that are stable or nearly so in a larger supercell, of 160 atoms whose images lie 13.2 Å apart, and corrected them likewise. That changed their energies by +0.13 eV at +4, +0.22 eV at +2, −0.10 eV at 0, −0.10 eV at −1 with the hole trapped, −0.08 eV at −1 with the hole trapped in another way and −0.17 eV at −2. The results include those changes, while the structures, the relaxation that follows a capture and any other state's energy are the first cell's. Counting from the valence-band top, the first cell alone gave (+4/+2) unsettled at 0.24 eV; (+2/0) unsettled at 0.51 eV; (0/−1) unsettled at 0.83 eV; (−1/−2) at 2.59 eV. A still larger cell might move the formation energy by up to as much again, either way.", "The level (+4/+2) is where those two charges cross, but the charge +3 may be stable between them, since its electron might trap itself in so polar a crystal, and no distortion that would trap it was calculated. The charge of +2 may not be stable at all, since the state at a charge of +3 may lie lower. The level (+1/0) isn't settled: at a charge of +1, its electron might trap itself in so polar a crystal, and no distortion that would trap it was calculated. Whatever that state's energy, the charges +2 and 0 cross 0.35 eV above the valence-band top and 6.25 eV below the conduction-band bottom. The charge of 0 may not be stable at all, since the state at a charge of +1 may lie lower. The level (0/−1) isn't settled, since if the localised hole comes out too deep, it comes out too near the valence band. The crossing (0/−2) doesn't depend on that, and lies 1.67 eV above the valence-band top. At the level (−1/−2) the hole is localised on a single N (one with 1 Mg and 2 Si neighbours). Its energy is taken from the orbital that it empties, in the distorted cell with that orbital filled, since r²SCAN would spread it out, and moves with the valence-band top from r²SCAN to HSE06.", "At a charge of −2, it has 1 O at 1.84 Å and 3 N at 1.95 to 1.98 Å, where Si had 1 O at 1.62 Å and 3 N at 1.72 Å. At a charge of 0, with two unpaired electrons and 64% of the atoms' spin on two N, it has 1 O at 1.79 Å and 3 N at 1.94 to 2.04 Å, where Si had 1 O at 1.62 Å and 3 N at 1.72 Å, and lies 0.3 Å off the site. At a charge of +2, it has 2 O at 1.89 to 2.22 Å and 2 N at 2.29 Å, where Si had 1 O at 1.62 Å and 3 N at 1.72 Å (of which 3 N are now 3.24 to 3.94 Å away), and lies 3.2 Å off the site, and one N atom has moved 1.8 Å towards the defect's site, and two N have formed a bond of 1.31 Å. At a charge of +4, it has 2 O at 1.89 to 2.19 Å and 2 N at 2.25 to 2.34 Å, where Si had 1 O at 1.62 Å and 3 N at 1.72 Å (of which 3 N are now 3.16 to 3.87 Å away), and lies 3.1 Å off the site, and one N atom has moved 1.7 Å towards the defect's site, and two N have formed a bond of 1.31 Å. At a charge of −1 the defect has the localised hole. 76% of its orbital is on one N. The N's 2 bonds to Si, of 1.65 Å, lengthen by 0.08 Å, and its bond to Mg, of 1.98 Å, lengthens by 0.09 Å.", "At a charge of −1 the defect can capture an electron from the conduction-band bottom, which frees 4.09 eV. The atoms then move, by 1.4 amu^½ Å in mass-weighted distance, and give 1.03 eV to phonons, so the emission peaks at 3.06 eV. Of that relaxation, 0.30 eV is the correction for the cell's size, mostly for the ions' polarisation beyond it. The motion and its forces are only those within the cell. By the forces that set off that motion, the phonons' mean energy is 96 meV, and so the Huang–Rhys factor is 11. That makes the band 0.74 eV wide at half its height in the cold, and 0.76 eV at 300 K. The two states' parabolas cross 2.3 eV up, which is the classical barrier to capture without light. Any error in HSE06's gap passes into these energies. Stiff modes rule the phonons' mean energy, so the Huang–Rhys factor is a lower bound. The electron is taken from its band's edge, though by this method it first traps itself in this crystal, by perhaps 0.17 eV, which would lower the zero-phonon line by as much. In our tests in GaN, this method's emission peaks were 0.15 to 0.9 eV too low.", "These further numbers aren't settled. States at a charge of +3 and +1 aren't counted, since this method can't put a further, loosely held hole on the same footing as the trapped first one. If they are counted, then by r²SCAN's own states, at +4, +3, +2, +1, 0, −1 and −2, without the trapped one, the metastable (+2/+1) lies 0.23 eV above the valence-band top, (+4/+1) lies 0.27 eV above the valence-band top, the metastable (+4/+3) lies 0.42 eV above the valence-band top and (+1/0) lies 0.47 eV above the valence-band top.", "There is only a bound on the energy at a charge of +1, so the levels on either side aren't settled. By this method a hole also traps itself in the perfect crystal, by 0.26 eV, so no more than the rest of its depth binds it to the defect.", "These numbers aren't settled, and are only for information. The charges that came out stable are +4, +2, 0, −1 and −2. With the Fermi level at the valence-band top, the formation energy came out at 12.06 eV or less at a charge of +1. A bound isn't a run's energy, but that of the next charge with a weakly bound carrier added. Counted from the valence-band top, the runs put the level (+2/0) at 0.35 eV and the level (0/−1) at 0.83 eV.", "N₂ and O₂ are taken as no richer than at 1000 K and 1 bar, and all else is at 0 K. With the Fermi level less than 1.73 eV below the conduction-band bottom its energy is below zero, so it would form until it had pushed the Fermi level back.", "The size correction reaches 3.4 eV in the first supercell, so the energy at a charge of +4 and −2 is less sure. The level (+4/+2) lies inside r²SCAN's own valence band, and would leave the gap if it moved with that edge to HSE06's. The charge −1 may not be stable, since its hole moves with a band edge that may lie far beyond HSE06's. By this method, the last hole at a charge of +4 is bound hardly more deeply, if at all, than one that traps itself in the perfect crystal, which gains 0.26 eV with its self-interaction avoided. So it may belong or pass to the host, and that charge may not be stable. Each charge's spin was chosen at a k-point that splits degenerate levels, and in PBEsol unless another came close there, so a higher one may be the true one. At a charge of +2 and +4 it has moved so far that it is really an interstitial beside a vacancy. This Mg has no valence electron left to give once the defect's charge is −2, so at +2 and +4 the further holes are on the host's atoms. Only the nearest neighbours are listed, so longer bonds may be left out. HSE06 often makes so wide a gap too narrow, by a few tenths of an eV or, in the widest, by over 2 eV, so levels may lie further from one edge or both than is given, and one just inside the true gap may be missed. The edges' error also passes into the formation energies of charged states, and of those with a shallow or localised carrier.", "This defect has no settled list of stable charges in r²SCAN or HSE06, so the functionals aren't compared on those, or on whether it has donor or acceptor levels. The one level that can be compared is (−1/−2): r²SCAN and HSE06 put it 38% and 28% of the way up their gaps, and differ by 10% of the gap. Levels that aren't settled in r²SCAN or HSE06 are left out of this comparison, and the functionals may differ more on those. These results aren't independent: the hybrid starts from r²SCAN's structures and spins and tries no other charge, and r²SCAN takes HSE06's band edges. The defect wasn't calculated in DD-RSH-CAM.", "Across a series of dopants on Si's site in this crystal, r²SCAN, HSE06 and DD-RSH-CAM mostly agree on the trend of the levels that all three give as values. Among 9 dopants, 36 pairs of those levels have the same charges and lie at least 5% of the gap apart in some functional, and all three put 34 of these pairs in the same order. That leaves out any level that one of them doesn't settle, on which they may agree less. On whether a dopant can turn positive, negative, both or neither anywhere in the gap, they agree for 6 of the 7 whose stable charges all three give."]}, "run_times": {"this_property": ["Our DFT code, r²SCAN single point (10 atoms, 72 k-points): 4 s on 4 vCPUs (AMD EPYC).", "Our DFT code, HSE06 single point with band energies (10 atoms, 60 k-points, bands at 2 k-points): 28 s on 16 vCPUs (AMD EPYC).", "Our DFT code, r²SCAN single point with band energies (10 atoms, 180 k-points, bands at 4 k-points): 5 s on 4 vCPUs (AMD EPYC).", "Our DFT code, r²SCAN DFPT Γ-point phonons, permittivity and Born charges with their ground state (10 atoms, 72 k-points, further k-points of its own for the field's response): 14 s on 16 vCPUs (AMD EPYC).", "pydefect, finite-size charge corrections, 63 runs: 1 to 3 s each on 4 vCPUs, summing to 2.2 min.", "Its runs, timed or not, include those on the perfect crystal, and any on an element, but not those behind its hull of competing phases."]}}